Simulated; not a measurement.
{"material": "amorphous Si₃₈Zn₃₇B₂₅ oxide", "family": "silicate glasses and oxynitrides", "design": {"base": "B", "second": "Si", "second_percent": 38, "third": "Zn", "third_percent": 37, "fourth": null, "fourth_percent": 0, "nitrogen": 0}, "nominal_atomic_percent": {"B": 9.98, "O": 60.08, "Si": 15.17, "Zn": 14.77}, "method": "One cell of this glass, which learned potentials quenched from the melt and DFT then relaxed. One cell's values scatter about the glass's. Springs kept the hot anions from pairing. So fast a quench leaves more disorder than a real glass has, and the composition may really crystallise or unmix. VASP then calculated the cells in r²SCAN+rVV10 at one k-point, without spin. A cell counts as relaxed if no force is over 0.15 eV/Å. A learned potential proposes how the ions follow a strain or a field, and directions in which it slides are pinned. That can leave one cell's modulus a fifth too high. The moduli are Voigt's averages, an upper bound. Neighbours are counted within 1.32 times the cation's usual distance to its three nearest anions, and their means are over the cations. The mean bond length averages each kind of bond's median. The formation energy is from the elements' crystals and molecules, whose runs had their own cutoff and k-meshes, with no correction. The electrons' responses are plain r²SCAN's. The spectrum is of independent electrons on a finer mesh, with the empty bands raised by HSE06's shift. Tauc's line is fitted where α is 30,000 to 200,000 per cm, and no gap is given where it ends well below the cells' lowest transitions. The index is at 633 nm, from ε∞ in a finite field, with that spectrum's dispersion.", "check_against_measurements": {"summary": "Against measurements on dense films and bulk glasses of oxides and oxynitrides, this method's mean error, and its root-mean-square error in a change, were: density 1% low and 5% (45 cases); Young's modulus 18% low and 21% (29 cases); index 1% high and 3% (34 cases); dielectric constant κ 3% low and 37% (76 cases); Tauc gap 13% low and 23% (31 cases, and 1 with no value). Over amorphous materials of all sorts, they were 1% high and 2% for 50 bond lengths, and 1% high and 13% for 53 coordination numbers. No formation energy or thermal conductivity was compared.", "properties": {"density": {"bar": "met", "least_change_taken_as_resolved": "12%"}, "Young's modulus": {"bar": "missed, with an error in a change of 21% (23% among films), against a bar of 11% and 64% for predicting no change", "least_change_taken_as_resolved": "26%"}, "refractive index": {"bar": "missed, with an error in a change of 4.1% among films, against a bar of 3.5% and 19% for predicting no change", "least_change_taken_as_resolved": "7%"}, "dielectric constant κ": {"bar": "missed, with an error in a change of 37% (45% among films), against a bar of 15% and 90% for predicting no change", "least_change_taken_as_resolved": "57%"}, "Tauc gap": {"bar": "missed, with an error in a change of 23%, against a bar of 9% and 39% for predicting no change", "least_change_taken_as_resolved": "26%"}, "mean bond length": {"bar": "missed, with an error in a change of 2.7% among films, against a bar of 2% and 22% for predicting no change", "least_change_taken_as_resolved": "4%"}, "mean coordination number": {"bar": "missed, with an error in a change of 13% (15% among films), against a bar of 10% and 69% for predicting no change", "least_change_taken_as_resolved": "17%"}}}, "atoms_in_the_cell": {"B": 10, "O": 60, "Si": 15, "Zn": 15}, "density_g_per_cm3": 3.291, "youngs_modulus_gpa": 64.438, "mean_coordination": 3.95, "mean_bond_length_angstrom": 1.737, "formation_energy_ev_per_atom": -2.436, "static_dielectric_constant": 6.341, "refractive_index": 1.627, "tauc_gap_ev": 4.725, "bulk_modulus_gpa": 53.522, "shear_modulus_gpa": 24.796, "electronic_dielectric_constant": 2.607, "hse06_gap_between_levels_at_gamma_ev": 4.724, "failures": [], "structure_from_the_learned_potential": {"cubic_cell_side_angstrom": 10.958, "positions_angstrom": {"B": [[4.68, 10.369, 0.19], [4.018, 3.52, 9.227], [6.43, 6.6, 1.605], [8.84, 5.68, 8.346], [8.299, 8.491, 5.497], [10.73, 1.506, 3.534], [2.558, 6.988, 7.902], [6.093, 1.585, 0.781], [0.965, 10.281, 3.534], [9.661, 9.675, 1.661]], "O": [[1.151, 4.233, 0.701], [4.475, 10.749, 8.552], [3.008, 7.742, 2.34], [5.922, 2.128, 2.016], [0.67, 9.968, 6.72], [9.653, 5.291, 1.198], [3.411, 6.334, 7.049], [8.302, 10.117, 9.987], [0.79, 4.903, 5.847], [6.685, 2.125, 10.689], [0.16, 2.001, 2.385], [9.912, 5.375, 7.495], [4.693, 8.567, 4.35], [6.939, 5.343, 1.34], [10.41, 0.726, 9.413], [0.236, 3.305, 9.413], [7.13, 7.622, 0.978], [6.586, 1.288, 7.837], [7.662, 5.052, 8.215], [2.018, 1.985, 5.369], [9.074, 6.62, 9.325], [0.994, 9.097, 4.275], [8.19, 7.378, 6.19], [2.021, 0.485, 8.5], [10.818, 9.12, 9.457], [9.44, 9.252, 5.347], [10.259, 8.591, 2.21], [5.108, 4.196, 8.783], [0.731, 6.828, 0.444], [8.322, 3.627, 2.734], [8.343, 9.866, 1.988], [0.709, 5.843, 2.811], [2.848, 8.17, 8.482], [1.59, 10.31, 2.35], [10.309, 10.478, 0.72], [3.598, 4.028, 5.763], [5.724, 5.679, 5.994], [2.015, 1.856, 10.726], [5.455, 6.795, 2.532], [5.691, 10.894, 3.657], [9.792, 2.167, 4.375], [0.175, 0.301, 4.095], [1.266, 6.451, 8.136], [10.622, 2.084, 7.189], [2.811, 4.109, 9.574], [6.014, 7.504, 8.826], [5.103, 9.127, 10.904], [3.434, 10.849, 10.856], [8.66, 2.529, 8.993], [3.577, 6.2, 4.399], [5.69, 0.219, 0.711], [8.503, 4.048, 5.374], [7.267, 8.937, 4.606], [7.06, 2.022, 4.371], [5.631, 10.252, 6.24], [0.203, 7.416, 6.037], [4.135, 2.155, 9.341], [8.288, 6.227, 3.375], [4.379, 2.213, 4.059], [4.323, 1.582, 6.579]], "Si": [[8.356, 5.121, 2.154], [3.538, 2.414, 5.442], [1.549, 3.391, 10.35], [9.93, 10.317, 10.089], [0.062, 8.984, 5.617], [4.15, 5.531, 5.816], [10.193, 2.202, 8.745], [0.326, 5.503, 1.299], [3.161, 0.873, 9.564], [8.364, 2.953, 4.19], [0.281, 6.052, 6.868], [5.286, 0.512, 7.313], [5.75, 1.558, 3.52], [5.806, 9.683, 4.734], [4.164, 7.419, 3.319]], "Zn": [[10.334, 3.499, 5.978], [4.671, 8.798, 8.987], [7.006, 9.608, 0.601], [1.246, 0.901, 1.29], [10.839, 7.225, 9.806], [7.4, 7.25, 10.025], [1.705, 5.453, 4.259], [7.628, 5.779, 5.328], [7.576, 0.872, 9.427], [1.159, 0.914, 6.656], [1.479, 9.587, 8.443], [8.413, 8.08, 2.902], [6.847, 3.246, 8.791], [1.217, 8.143, 2.024], [5.871, 5.859, 7.982]]}}, "structure_relaxed_by_dft": {"cubic_cell_side_angstrom": 10.761, "positions_angstrom": {"B": [[4.308, 10.031, 0.328], [4.023, 3.681, 9.18], [5.87, 6.354, 1.49], [8.777, 5.842, 8.33], [8.038, 8.538, 5.359], [0.09, 1.676, 3.355], [2.483, 6.802, 7.857], [6.04, 1.118, 0.62], [1.11, 10.179, 3.527], [9.318, 9.663, 1.642]], "O": [[0.927, 4.272, 0.528], [4.446, 10.532, 8.538], [2.285, 6.974, 3.014], [5.729, 1.719, 1.797], [0.458, 9.855, 6.738], [9.208, 5.374, 0.94], [3.332, 6.091, 7.092], [8.403, 9.794, 9.598], [0.824, 4.855, 5.771], [6.694, 1.741, 10.38], [0.602, 2.095, 2.232], [9.594, 5.305, 7.299], [4.565, 8.114, 3.851], [6.606, 5.224, 1.143], [10.267, 0.874, 9.233], [0.146, 3.441, 9.002], [6.451, 7.573, 1.413], [6.88, 10.382, 7.477], [7.683, 5.18, 8.72], [2.605, 1.61, 5.396], [9.127, 7.087, 8.785], [1.033, 9.048, 4.317], [7.879, 7.557, 6.273], [2.113, 0.597, 8.23], [0.283, 9.156, 9.636], [9.204, 9.207, 5.13], [9.906, 8.623, 2.296], [5.168, 4.417, 9.132], [0.638, 6.784, 0.686], [8.065, 3.572, 2.483], [7.964, 9.748, 1.666], [0.075, 5.188, 2.896], [2.795, 8.006, 8.371], [1.709, 10.054, 2.317], [10.054, 10.552, 0.827], [4.005, 3.717, 6.268], [5.789, 5.731, 6.352], [1.943, 2.005, 10.326], [4.639, 6.143, 2.06], [5.299, 10.631, 3.653], [9.844, 2.372, 4.063], [0.444, 0.507, 4.039], [1.158, 6.355, 8.073], [10.429, 2.048, 6.869], [2.761, 4.243, 9.346], [6.208, 7.853, 9.09], [4.064, 8.743, 0.278], [3.343, 0.246, 0.055], [8.377, 2.468, 8.515], [3.786, 5.666, 4.527], [5.633, 10.528, 0.432], [8.217, 3.921, 5.152], [7.004, 8.826, 4.452], [7.279, 1.609, 3.969], [4.916, 9.498, 6.046], [0.082, 7.318, 5.913], [4.169, 2.309, 9.097], [7.897, 6.118, 3.314], [4.773, 2.426, 4.116], [5.08, 1.346, 6.477]], "Si": [[7.999, 5.109, 2.002], [4.038, 2.239, 5.574], [1.435, 3.512, 9.993], [9.929, 10.267, 9.987], [10.748, 8.9, 5.552], [4.271, 5.279, 6.038], [9.971, 2.241, 8.407], [0.058, 5.381, 1.322], [3.154, 1.061, 9.365], [8.292, 2.87, 3.907], [0.222, 5.971, 6.774], [5.309, 10.66, 7.15], [5.774, 1.396, 3.381], [5.417, 9.281, 4.518], [3.845, 6.788, 3.3]], "Zn": [[10.087, 3.553, 5.762], [4.453, 8.557, 9.141], [6.889, 8.92, 0.116], [1.565, 0.873, 1.171], [10.737, 7.261, 9.767], [7.752, 8.515, 8.074], [1.414, 5.609, 4.088], [7.443, 5.73, 5.281], [7.488, 0.748, 8.892], [1.212, 0.942, 6.425], [1.599, 9.521, 8.269], [7.931, 8.011, 2.705], [6.937, 3.514, 9.46], [1.088, 8.166, 1.999], [5.964, 6.06, 8.393]]}}, "run_times": ["melt and quench on the learned potential PET-MAD-S 1.6 (with VASP's single points, to correct its pressure), 6 runs (98 to 103 atoms): 8,850 to 9,906 s each on 4 vCPUs (AMD EPYC).", "r²SCAN+rVV10 relaxation in VASP, 6 runs (98 to 103 atoms): 556 to 5,336 s each on 16 vCPUs (AMD EPYC, Intel Xeon).", "r²SCAN response to a field in VASP, 4 runs (98 to 100 atoms): 1,066 to 3,053 s each on 16 vCPUs (AMD EPYC, Intel Xeon).", "r²SCAN response to a field in VASP (again, by damped steps, as the Born charges had missed their sum rule) (100 atoms): 2,577 s on 16 vCPUs (AMD EPYC).", "r²SCAN+rVV10 force constants in VASP, 4 runs (98 to 100 atoms): 1,137 to 1,761 s each on 16 vCPUs (AMD EPYC, Intel Xeon).", "r²SCAN+rVV10 elastic constants in VASP, 6 runs (98 to 103 atoms): 1,944 to 3,958 s each on 16 vCPUs (AMD EPYC, Intel Xeon).", "HSE06 levels in VASP, 4 runs (98 to 100 atoms): 193 to 255 s each on 16 vCPUs (AMD EPYC, Intel Xeon).", "r²SCAN optical spectrum in VASP, 4 runs (98 to 100 atoms): 350 to 934 s each on 16 vCPUs (AMD EPYC, Intel Xeon)."]}